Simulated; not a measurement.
{"material": "amorphous Ta₆₄Mg₃₆ oxide", "family": "amorphous high-κ oxides", "design": {"base": "Ta", "second": "Mg", "second_percent": 36, "third": null, "third_percent": 0, "fourth": null, "fourth_percent": 0, "nitrogen": 0}, "nominal_atomic_percent": {"Mg": 12.16, "O": 66.22, "Ta": 21.62}, "method": "One cell of this glass, which learned potentials quenched from the melt and DFT then relaxed. One cell's values scatter about the glass's. Springs kept the hot anions from pairing. So fast a quench leaves more disorder than a real glass has, and the composition may really crystallise or unmix. VASP then calculated the cells in r²SCAN+rVV10 at one k-point, without spin. A learned potential proposes how the ions follow a strain or a field, and directions in which it slides are pinned. That can leave one cell's modulus a fifth too high. The moduli are Voigt's averages, an upper bound. Neighbours are counted within 1.32 times the cation's usual distance to its three nearest anions, and their means are over the cations. The mean bond length averages each kind of bond's median. The formation energy is from the elements' crystals and molecules, with no correction. The electrons' responses are plain r²SCAN's. The spectrum is of independent electrons on a finer mesh, with the empty bands raised by HSE06's shift. Tauc's line is fitted where α is 30,000 to 200,000 per cm, and no gap is given where it ends well below the cells' lowest transitions. The index is at 633 nm, from ε∞ in a finite field, with that spectrum's dispersion.", "check_against_measurements": {"summary": "Against measurements on dense films and bulk glasses of oxides and oxynitrides, this method's mean error, and its root-mean-square error in a change, were: density 1% low and 5% (45 cases); Young's modulus 18% low and 21% (29 cases); index 1% high and 3% (34 cases); dielectric constant κ 3% low and 37% (76 cases); Tauc gap 13% low and 23% (31 cases, and 1 with no value). Over amorphous materials of all sorts, they were 1% high and 2% for 50 bond lengths, and 1% high and 13% for 53 coordination numbers. No formation energy or thermal conductivity was compared.", "properties": {"density": {"bar": "met", "least_change_taken_as_resolved": "12%"}, "Young's modulus": {"bar": "missed, with an error in a change of 21% (23% among films), against a bar of 11% and 64% for predicting no change", "least_change_taken_as_resolved": "26%"}, "refractive index": {"bar": "missed, with an error in a change of 4.1% among films, against a bar of 3.5% and 19% for predicting no change", "least_change_taken_as_resolved": "7%"}, "dielectric constant κ": {"bar": "missed, with an error in a change of 37% (45% among films), against a bar of 15% and 90% for predicting no change", "least_change_taken_as_resolved": "57%"}, "Tauc gap": {"bar": "missed, with an error in a change of 23%, against a bar of 9% and 39% for predicting no change", "least_change_taken_as_resolved": "26%"}, "mean bond length": {"bar": "missed, with an error in a change of 2.7% among films, against a bar of 2% and 22% for predicting no change", "least_change_taken_as_resolved": "4%"}, "mean coordination number": {"bar": "missed, with an error in a change of 13% (15% among films), against a bar of 10% and 69% for predicting no change", "least_change_taken_as_resolved": "17%"}}}, "atoms_in_the_cell": {"Mg": 12, "O": 67, "Ta": 22}, "density_g_per_cm3": 6.955, "youngs_modulus_gpa": 93.899, "mean_coordination": 5.559, "mean_bond_length_angstrom": 1.987, "formation_energy_ev_per_atom": -3.039, "bulk_modulus_gpa": 88.189, "shear_modulus_gpa": 35.499, "failures": [], "structure_from_the_learned_potential": {"cubic_cell_side_angstrom": 10.916, "positions_angstrom": {"Mg": [[9.938, 6.598, 0.307], [4.531, 0.612, 4.982], [5.463, 1.771, 10.597], [8.265, 10.873, 0.118], [0.92, 6.241, 2.421], [8.165, 5.528, 8.766], [7.689, 1.821, 8.148], [10.425, 9.296, 9.731], [1.599, 1.268, 4.906], [1.971, 10.0, 7.116], [2.604, 6.699, 10.442], [6.014, 3.468, 2.456]], "O": [[7.525, 8.377, 7.081], [5.47, 7.645, 0.932], [7.803, 3.122, 3.579], [3.801, 9.095, 7.709], [0.253, 8.519, 0.498], [5.213, 7.717, 6.173], [2.834, 8.77, 10.524], [1.67, 0.04, 1.361], [6.653, 6.526, 9.613], [9.206, 2.846, 1.272], [9.981, 4.135, 5.168], [0.741, 2.448, 10.677], [4.857, 2.42, 4.241], [2.62, 6.922, 1.574], [8.448, 9.156, 9.95], [3.182, 5.565, 5.741], [8.371, 6.383, 4.621], [5.718, 9.258, 9.242], [10.706, 6.909, 6.145], [1.947, 3.345, 4.982], [8.378, 0.084, 7.367], [4.212, 3.19, 6.738], [4.731, 7.569, 3.32], [7.024, 3.9, 8.922], [6.584, 5.571, 2.407], [7.687, 2.72, 6.414], [0.596, 6.345, 10.017], [2.932, 2.403, 1.704], [2.503, 6.873, 8.447], [5.791, 10.614, 6.138], [1.027, 8.53, 3.114], [4.257, 5.552, 0.046], [9.592, 8.909, 5.431], [7.332, 8.398, 3.185], [6.476, 3.837, 0.41], [8.657, 0.364, 2.025], [0.161, 1.882, 3.08], [1.014, 4.428, 1.79], [6.607, 9.788, 0.866], [0.863, 5.053, 7.322], [0.53, 8.736, 8.102], [0.035, 0.91, 7.163], [9.862, 6.289, 2.294], [9.46, 6.917, 8.28], [0.794, 10.203, 5.385], [4.709, 5.687, 8.054], [4.087, 0.342, 0.082], [3.748, 9.561, 1.95], [2.276, 0.118, 8.854], [10.27, 0.271, 9.934], [9.437, 2.724, 8.961], [9.224, 0.94, 4.742], [3.0, 0.808, 6.39], [8.052, 5.446, 6.83], [1.733, 2.588, 8.295], [1.104, 6.227, 4.303], [6.052, 4.666, 5.129], [7.417, 1.512, 10.144], [4.181, 4.724, 3.06], [2.236, 8.09, 5.949], [2.956, 0.619, 3.728], [9.019, 5.006, 10.441], [4.395, 3.146, 9.452], [8.162, 7.353, 0.837], [5.409, 10.717, 3.341], [5.417, 1.761, 1.677], [4.819, 0.744, 8.583]], "Ta": [[3.672, 6.904, 6.921], [7.925, 4.109, 5.359], [3.777, 10.133, 9.54], [8.198, 3.351, 10.659], [0.816, 4.766, 5.468], [1.135, 2.663, 1.556], [0.528, 6.799, 8.215], [5.782, 9.209, 7.222], [5.691, 9.111, 2.445], [9.138, 1.795, 2.962], [8.042, 6.712, 2.683], [6.929, 8.201, 10.512], [8.768, 7.188, 6.355], [5.368, 4.76, 9.571], [0.088, 1.711, 9.029], [9.696, 10.788, 6.156], [4.434, 6.295, 1.999], [3.433, 1.936, 7.894], [1.819, 9.151, 1.372], [0.682, 8.299, 4.945], [4.309, 3.987, 4.971], [3.885, 0.705, 2.096]]}}, "structure_relaxed_by_dft": {"cubic_cell_side_angstrom": 10.847, "positions_angstrom": {"Mg": [[9.877, 6.613, 0.337], [4.48, 0.628, 4.883], [5.538, 1.76, 10.598], [8.268, 10.767, 0.147], [0.906, 6.225, 2.425], [8.203, 5.441, 8.76], [7.694, 1.863, 8.12], [10.345, 9.255, 9.616], [1.547, 1.268, 4.849], [1.969, 9.958, 7.025], [2.58, 6.588, 10.368], [5.948, 3.451, 2.482]], "O": [[7.412, 8.375, 7.137], [5.395, 7.595, 0.902], [7.764, 3.133, 3.516], [3.742, 9.06, 7.608], [0.162, 8.477, 0.49], [5.213, 7.798, 6.156], [2.719, 8.671, 10.425], [1.588, 0.073, 1.286], [6.651, 6.379, 9.608], [9.401, 2.738, 1.268], [9.923, 4.08, 5.127], [0.845, 2.564, 10.529], [4.798, 2.417, 4.153], [2.567, 6.88, 1.533], [8.388, 9.102, 9.857], [3.165, 5.563, 5.708], [8.258, 6.343, 4.649], [5.557, 9.041, 9.257], [10.601, 6.829, 6.129], [1.983, 3.338, 4.948], [8.294, 0.072, 7.404], [4.252, 3.129, 6.677], [4.639, 7.548, 3.302], [7.07, 3.825, 8.9], [6.482, 5.562, 2.404], [7.634, 2.718, 6.373], [0.586, 6.315, 9.955], [2.794, 2.411, 1.732], [2.516, 6.845, 8.39], [5.859, 10.58, 5.878], [0.995, 8.487, 3.087], [4.237, 5.442, 0.026], [9.495, 8.832, 5.439], [7.252, 8.372, 3.195], [6.534, 3.752, 0.46], [8.584, 0.341, 2.044], [0.17, 1.829, 3.174], [0.937, 4.415, 1.847], [6.577, 9.719, 0.838], [0.846, 4.997, 7.313], [0.513, 8.725, 7.997], [0.03, 0.976, 7.072], [9.79, 6.287, 2.336], [9.396, 6.911, 8.277], [0.739, 10.142, 5.354], [4.718, 5.624, 7.993], [4.088, 0.392, 10.832], [3.675, 9.513, 1.854], [2.282, 0.154, 8.774], [10.279, 0.293, 9.882], [9.442, 2.736, 8.923], [9.059, 0.898, 4.762], [3.0, 0.786, 6.294], [8.002, 5.394, 6.841], [1.822, 2.582, 8.161], [1.085, 6.209, 4.292], [5.984, 4.646, 5.083], [7.448, 1.474, 10.117], [4.1, 4.696, 3.032], [2.204, 8.027, 5.92], [2.885, 0.564, 3.674], [9.024, 4.972, 10.457], [4.514, 2.978, 9.337], [8.088, 7.323, 0.87], [5.333, 10.685, 3.245], [5.313, 1.794, 1.667], [4.914, 0.445, 8.297]], "Ta": [[3.719, 6.916, 6.87], [7.85, 4.126, 5.325], [3.727, 9.991, 9.496], [8.258, 3.287, 10.645], [0.81, 4.736, 5.45], [0.984, 2.661, 1.543], [0.56, 6.768, 8.148], [5.728, 9.391, 7.192], [5.624, 9.065, 2.412], [9.076, 1.753, 3.014], [7.964, 6.683, 2.71], [6.882, 8.13, 10.427], [8.645, 7.179, 6.398], [5.395, 4.706, 9.496], [0.183, 1.722, 8.956], [9.61, 10.705, 6.168], [4.386, 6.256, 1.982], [3.503, 1.864, 7.83], [1.739, 9.103, 1.353], [0.64, 8.224, 4.927], [4.214, 3.96, 4.925], [3.775, 0.733, 2.035]]}}, "run_times": ["melt and quench on the learned potential PET-MAD-S 1.6 (with VASP's single points, to correct its pressure), 6 runs (101 to 103 atoms): 6,118 to 8,147 s each on 4 vCPUs (AMD EPYC).", "r²SCAN+rVV10 relaxation in VASP, 6 runs (101 to 103 atoms): 439 to 1,358 s each on 16 vCPUs (AMD EPYC, Intel Xeon).", "r²SCAN response to a field in VASP, 4 runs (101 to 103 atoms): 1,287 to 2,538 s each on 16 vCPUs (AMD EPYC, Intel Xeon).", "r²SCAN+rVV10 force constants in VASP, 4 runs (101 to 103 atoms): 582 to 754 s each on 16 vCPUs (AMD EPYC).", "r²SCAN+rVV10 elastic constants in VASP, 6 runs (101 to 103 atoms): 804 to 1,239 s each on 16 vCPUs (AMD EPYC, Intel Xeon).", "HSE06 levels in VASP, 4 runs (101 to 103 atoms): 125 to 303 s each on 16 vCPUs (AMD EPYC, Intel Xeon).", "r²SCAN optical spectrum in VASP, 4 runs (101 to 103 atoms): 429 to 816 s each on 16 vCPUs (AMD EPYC, Intel Xeon)."]}